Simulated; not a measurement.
{"formula": "Al2O3", "space_group": "Pna2_1", "property": "point defect", "of": {"defect": "interstitial H"}, "method": {"name": "HSE06 supercell at one k-point, with the atoms held where r²SCAN left them after a search in PBEsol, and corrected for its size", "program": "VASP 6.6.1, with our DFT code for the band gap and the permittivities, and pydefect 0.10.1 for the correction", "known_error": "Hydrogen's levels were 0.09 eV from measured ones on average in eight semiconductors, though in wide gaps it came out deep where a shallow state is also seen."}, "notes": ["Charges from +1 to −1 were calculated, in a supercell of 80 atoms whose images lie 9.6 Å apart. There, at one mean-value k-point, away from Γ, VASP relaxed twelve defect structures with PBEsol, and then, with r²SCAN, the best at each charge that the defect held. A relaxation stops, often at its first step in the second functional, once it is predicted to gain under 4 meV more in the first or 8 meV in the second, and that gain is counted. One that runs out of steps may have up to 50 meV left. The size correction (after Kumagai and Oba) uses a static permittivity of 11.0 to 11.5 by axis.", "Only its likeliest places were calculated, so a lower one may have been missed. Only the nearest neighbours are listed, so longer bonds may be left out.", "The remaining notes are on the crystal's structure and ground state.", "A real form can lie above another if it is made at high pressure or temperature. DFT can also misrank two forms, as r²SCAN puts rutile above anatase, and hcp Co above bcc.", "The gap in r²SCAN is typically 20 to 30% too narrow, by our tests."], "caution": "Some of these results are doubtful; see the notes after them.", "structure": {"cell": {"a": 4.837, "b": 8.312, "c": 8.937}, "sites": [["Al", "4a", 0.1732, 0.0305, 0], ["Al", "4a", 0.1837, 0.66, 0.0098], ["Al", "4a", 0.1861, 0.346, 0.7881], ["Al", "4a", 0.177, 0.3476, 0.2007], ["O", "4a", 0.0204, 0.8243, 0.1288], ["O", "4a", 0.0216, 0.4881, 0.6353], ["O", "4a", 0.0186, 0.1685, 0.1411], ["O", "4a", 0.1567, 0.6686, 0.3742], ["O", "4a", 0.157, 0.999, 0.4054], ["O", "4a", 0.1567, 0.3388, 0.3997]], "relaxed_in": "r²SCAN", "starting_structure": "a measured one from the Crystallography Open Database"}, "values": {"host_band_gap_eV": 7.0, "stable_charges": [1, -1], "transition_levels": [{"charges": "+1/-1", "above_valence_band_eV": 4.88, "below_conduction_band_eV": 2.12}]}, "ground_state": {"method": "r²SCAN", "program": "our DFT code", "energy_above_hull_meV_per_atom": 25, "magnetic_order": "none"}, "notes_on_the_results": {"notes": ["VASP then ran HSE06 on four of the defect's structures and on the perfect cell, with the atoms held. Those are the states that were stable in r²SCAN or might become so, and the hybrid hasn't tested any other charge. The valence-band top is the perfect cell's highest level, moved by r²SCAN's step from its k-point to the true top, and the gap of 7.0 eV is HSE06's by our DFT code.", "As the Fermi level rises through the gap, the defect's charge goes from +1 to −1. (+1/−1) lies 4.88 eV above the valence-band top and 2.12 eV below the conduction-band bottom. It takes more than one electron at once (negative U), and there the charge 0 lies 1.61 eV higher.", "Counting from the valence-band top, the study from r²SCAN's energies, in the same gap, has (+1/−1) at 4.88 eV.", "At a charge of +1, it has 1 O at 1.03 Å. At a charge of −1, it has 2 Al at 1.60 to 1.63 Å.", "HSE06 often makes so wide a gap too narrow, by a few tenths of an eV or, in the widest, by over 2 eV, so levels may lie further from one edge or both than is given, and one just inside the true gap may be missed.", "The remaining notes are on the crystal's structure and ground state.", "The crystal lies 25 meV per atom above another structure of this formula, a measured one (COD 2300448) in space group R-3c."]}, "run_times": {"this_property": ["Our DFT code, r²SCAN single point (40 atoms, 24 k-points): 17 s on 4 vCPUs (AMD EPYC).", "Our DFT code, HSE06 single point (40 atoms, 16 k-points): 67 s on 16 vCPUs (AMD EPYC).", "Our DFT code, r²SCAN single point with band energies (40 atoms, 54 k-points, bands at 4 k-points): 10 s on 16 vCPUs (AMD EPYC).", "Our DFT code, r²SCAN DFPT Γ-point phonons, permittivity and Born charges with their ground state (40 atoms, 24 k-points, further k-points of its own for the field's response): 94 s on 16 vCPUs (AMD EPYC).", "pydefect, finite-size charge corrections, 17 runs: 1 to 2 s each on 4 vCPUs, summing to 32 s.", "Its runs, timed or not, include those on the perfect crystal, and the semilocal search for the defect's structures."]}}